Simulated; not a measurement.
{"fragment": "CHOH", "formula": "CH2O", "covered_by": "(Cp)*, 4 in the cell, or 2.3 a nm²", "abbreviations": {"Cp": "cyclopentadienyl, C5H5"}, "face": "Mo(110)", "about": "Part of a network of reactions for the thermal atomic layer deposition of Mo on itself. The slab was cut from the crystal at rev-vdW-DF2's lattice (a = 3.149 Å), and is 6.7 Å thick, with its lowest 50% of atoms held. In rev-vdW-DF2's tests of this slab with Cl, CO and an adatom, a finer k-mesh than the energies' moved an energy of adsorption by up to 0.03 eV (1.5%), a wider cell (where the site was the same) by 0.02 eV (0.8%), and more held layers by 0.02 eV (0.9%), where the percentages are of those energies' mean size. ", "method": "Plane-wave PAW DFT in our DFT code. rev-vdW-DF2 made the structures and vibrations, from starts that learned potentials proposed, and r²SCAN+rVV10, optB88-vdW and RPBE are single points on those structures. optB88-vdW is close kin to rev-vdW-DF2, so their agreement shows little. RPBE has no dispersion, so it binds large fragments too weakly, to the slab and to each other. A star marks what is adsorbed. Energies are electronic, with no zero-point energy unless they say so. PET-MAD ran with D3 dispersion. The slab is Mo100, with its lowest 50 atoms held, in a cell of 1.75 nm² by 22.5 Å, with a dipole correction. Its k-mesh is 2×2 shifted for structures and 3×3 for energies, which are extrapolated from a Gaussian smearing of 0.2 eV. Each energy had a search for lower electronic states. rev-vdW-DF2's also tested for a magnet, and the other methods have spin only where it found one. In a bond or a structure the slab's atoms are marked (s) and the layer's (l), and z is from the slab's highest atom under the layer alone. Atoms count as bonded within 1.22 times the sum of their covalent radii plus 0.1 Å, and hollows of different stacking aren't told apart. Wavenumbers are with the slab held still, so by the reduced mass the stretch of a bond to one of its atoms is too low, by up to about half where that atom is much the lighter. The layer is held still too, so the stretch of a heavy atom's bond to one of its light atoms can be several times too low. The layer's copies are spectators, and whatever the equation names is added to them. Every structure has that same count, which stay whole on the slab but are arranged anew, and its energy is taken against the layer alone, as its own search arranged it, which needn't be the lowest way. What is added can squeeze the spectators into the rest of a small cell, which can cost more than on a wide face at this coverage. Only a metal atom that is added, bare or in a complex, may bond to spectators, and not if one of its ligands is their like. Any other bond to one counts as another species, and so as another step. Whether such a layer would form, or last at a process's temperature, isn't tested here.", "the_layer_alone_in_rev-vdW-DF2": {"copies_by_their_bonds": {"C to 1 Mo; C to 2 Mo (×4)": 4}}, "known_errors": ["Against 9 binding energies of H, O and small molecules on Ru, Rh and Ir, derived from measurements, the mean absolute error was 0.33 eV (29% of the mean size) in rev-vdW-DF2, 0.49 (43%) in r²SCAN+rVV10, 0.33 (29%) in optB88-vdW and 0.29 (25%) in RPBE. In rev-vdW-DF2, all of them were too strong. RPBE's error is mostly that of NH₃ and two alkanes, which it binds too weakly or not at all. In rev-vdW-DF2, 7 differences between them of over 0.2 eV (0.61 on average) were 25% off, and 100% had the right sign. So rev-vdW-DF2 missed our pass mark (0.2 eV and 25%, with differences under 50% off and 85% right in sign). Trends between faces are barely tested. No measured case had a halogen, a precursor or a large ligand, or was on Mo or a compound.", "That check is of clean faces. Among spectators only two values were checked, water's binding among O on Ru and CO's barrier to burning among O on Rh (with 0.44 of a layer, against the measured 0.5), and the mean absolute error was 0.18 eV (20% of the mean size) in rev-vdW-DF2, 0.33 (37%) in r²SCAN+rVV10, 0.18 (21%) in optB88-vdW and 0.27 (30%) in RPBE. These are too few for a pass.", "A lower arrangement may exist. A fragment that is no step's reactant has seldom had such a start.", "Of 161 random states and tops on covered faces, a search twice as long from another seed found one lower by over 0.1 eV for 29 (18%), by 1.12 eV at most, and only a higher one for 25. It found one for 1 of the 2 that had none.", "In 14 random cases with no spin in the narrower cells, VASP's r²SCAN+rVV10 gave the saddles' heights over their two ends within 0.008 eV of this program's on average (1.0% of their mean size), and 0.04 eV at worst."], "search": "The learned potential PET-MAD relaxed 73 starts, and then 32 changes to the lowest. Another learned potential relaxed the lowest again. DFT relaxed 4 of the proposed structures.", "reaction": "CH4(g) + H2O(g) → CHOH* + 2 H2(g)", "its_energy_eV": {"covered": {"rev-vdW-DF2": 0.94, "r²SCAN+rVV10": 1.0, "optB88-vdW": 0.95, "RPBE": 1.98, "range": "1.04 eV, 85% of their mean size (0.06 eV without RPBE)", "signs": "agree"}, "clean": {"rev-vdW-DF2": 0.97, "r²SCAN+rVV10": 1.02, "optB88-vdW": 0.99, "RPBE": 1.75}}, "rise_from_the_clean_face_eV": {"rev-vdW-DF2": -0.02, "r²SCAN+rVV10": -0.03, "optB88-vdW": -0.04, "RPBE": 0.23, "range": "0.27 eV, of values near zero (0.02 eV without RPBE)", "signs": "differ, but only by RPBE's"}, "in_rev-vdW-DF2": {"bonded": "C to 3 Mo; H to 1 Mo; O to 1 Mo", "bonded_on_the_clean_face": "C to 3 Mo; H to 1 Mo; O to 1 Mo", "bonds_to_the_slab_Å": {"C1–Mo(s)": [2.1, 2.22, 2.3], "H2–Mo(s)": [2.07], "O3–Mo(s)": [2.31]}, "own_bonds_Å": {"C1–H2": 1.15, "C1–O3": 1.47, "O3–H4": 0.98}, "bader_charge_e": -0.84, "bader_charges_e": {"C1": -0.32, "H2": -0.03, "O3": -1.04, "H4": 0.55}, "work_function_eV": {"the_layer_alone": 3.47, "with_it": 3.55}, "wavenumbers_cm-1": "155 189 273 331 472 545 576 811 1128 1288 2433 3470", "to_the_nearest_spectators_Å": ["H2–H(l) 2.46", "O3–H(l) 2.63", "O3–H(l) 2.72"], "structure_Å": "C1 0.00 0.00 1.35; H2 0.12 1.02 1.87; O3 -1.03 -0.66 2.16; H4 -0.67 -1.56 2.33; Mo(s) -1.60 -0.86 -0.07; Mo(s) 1.25 -0.94 -0.05; Mo(s) 0.18 1.68 -0.09; H(l) 1.34 3.07 2.48; H(l) -3.07 0.97 2.47; H(l) -2.89 -2.58 2.70"}, "notes": ["Some of the clean face's values are from a cell of another width."], "doubts": ["Some of these results are doubtful; see the notes after them."], "notes_on_the_results": {"doubts": ["In rev-vdW-DF2 1 of 5 starts of CHOH* on the clean face didn't stay as they were. The lowest of those became COH* + H*, 0.67 eV below the given state, which may be short-lived."]}, "run_times": ["a search for a fragment's layers with the learned potential PET-MAD (190 atoms): 2,971 s on 16 vCPUs (AMD EPYC).", "anneals by molecular dynamics, and relaxations with a learned potential, and not DFT (140 atoms): 164 s on one shared H100.", "relaxations with a learned potential, and not DFT, 2 runs (140 to 144 atoms): 1 to 2 s each on one shared H100.", "rev-vdW-DF2 relaxation of a slab in our DFT code, 8 runs (140 to 144 atoms): 162 to 2,269 s each on 16 vCPUs (AMD EPYC, Intel Xeon).", "rev-vdW-DF2 single point on a slab in our DFT code, with a search for lower electronic states, 4 runs (140 to 144 atoms): 57 to 600 s each on 16 vCPUs (AMD EPYC).", "a search for a fragment's poses with the learned potential PET-MAD (104 atoms): 204 s on 16 vCPUs (Intel Xeon).", "a search for a fragment's poses among spectators with the learned potential PET-MAD (144 atoms): 878 s on 16 vCPUs (Intel Xeon).", "r²SCAN+rVV10 single point on a slab in our DFT code, with a search for lower electronic states, 2 runs (140 to 144 atoms): 463 to 674 s each on 16 vCPUs (AMD EPYC, Intel Xeon).", "optB88-vdW single point on a slab in our DFT code, with a search for lower electronic states, 2 runs (140 to 144 atoms): 139 to 164 s each on 16 vCPUs (AMD EPYC, Intel Xeon).", "RPBE single point on a slab in our DFT code, with a search for lower electronic states, 2 runs (140 to 144 atoms): 93 to 312 s each on 16 vCPUs (AMD EPYC, Intel Xeon).", "rev-vdW-DF2 force constants of an adsorbate by finite differences in our DFT code (144 atoms): 967 s on 16 vCPUs (AMD EPYC)."]}